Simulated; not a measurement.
{"formula": "C12H6N4O2S", "space_group": "P-1", "property": "spin–orbit splittings at the band edges", "method": {"name": "r²SCAN with spin–orbit coupling", "program": "dft", "known_error": "In our tests on 11 semiconductors with no atom heavier than tellurium, r²SCAN's split-off energies were typically 5% under the measured ones (in Carrier and Wei, arXiv:cond-mat/0403409), while its gaps are usually too narrow, and its spin splittings have had only one test against measurement (Sakano et al., arXiv:1205.3005)."}, "notes": ["The bands, and so the gap, were made self-consistent with spin–orbit coupling, with no atom moved.", "The crystal has an inversion, which with time reversal keeps every level twofold, so no band's spins are split.", "Coordinates of k are in the reciprocal axes of the conventional cell."], "caution": "The crystal's structure or ground state is in some doubt; see the notes after the results.", "values": {"r²SCAN_gap_without_the_coupling_eV": 1.62, "r²SCAN_gap_with_the_coupling_eV": 1.62, "valence_top_at": "zone-boundary point k = (0.5, 0, 0)", "conduction_bottom_at": "zone-boundary point k = (0.5, 0.5, 0.5)", "valence_spin_splitting_meV": 0, "valence_spin_splitting_coefficient_α_eV_Å": 0, "conduction_spin_splitting_meV": 0, "conduction_spin_splitting_coefficient_α_eV_Å": 0}, "structure": {"cell": {"a": 5.013, "b": 8.724, "c": 12.353, "alpha": 71.47, "beta": 87.76, "gamma": 87.41}, "sites": [["C", "2i", 0.0483, 0.2538, 0.048], ["C", "2i", 0.069, 0.025, 0.2605], ["C", "2i", 0.0774, 0.9064, 0.3773], ["C", "2i", 0.0902, 0.6987, 0.597], ["C", "2i", 0.0977, 0.3243, 0.4746], ["C", "2i", 0.1049, 0.2198, 0.5867], ["C", "2i", 0.1179, 0.9875, 0.8184], ["C", "2i", 0.1277, 0.8707, 0.9261], ["C", "2i", 0.2321, 0.2535, 0.13], ["C", "2i", 0.2693, 0.8227, 0.5529], ["C", "2i", 0.2783, 0.2446, 0.6691], ["C", "2i", 0.2828, 0.126, 0.7882], ["H", "2i", 0.0499, 0.3473, 0.9658], ["H", "2i", 0.1022, 0.6218, 0.6849], ["H", "2i", 0.2384, 0.421, 0.4467], ["H", "2i", 0.2716, 0.8811, 0.9865], ["H", "2i", 0.3775, 0.3475, 0.1119], ["H", "2i", 0.4251, 0.8432, 0.6053], ["O", "2i", 0.1633, 0.6597, 0.2229], ["O", "2i", 0.4229, 0.467, 0.8262], ["N", "2i", 0.2438, 0.1433, 0.2333], ["N", "2i", 0.2636, 0.9241, 0.4461], ["N", "2i", 0.4265, 0.3673, 0.6541], ["N", "2i", 0.4333, 0.1656, 0.8566], ["S", "2i", 0.4499, 0.6524, 0.2177]], "relaxed_in": "r²SCAN+rVV10", "starting_structure": "a measured one from the Crystallography Open Database"}, "ground_state": {"method": "r²SCAN+rVV10", "program": "dft", "energy_above_hull_meV_per_atom": 295, "magnetic_order": "none"}, "notes_on_the_results": {"notes": ["Without the coupling, neither edge is a threefold level that lies clear of the other bands, so no split-off energy is given.", "The remaining notes are on the crystal's structure and ground state.", "In our tests on crystals of molecules, so narrow a gap in r²SCAN+rVV10 was typically 25 to 40% narrower than HSE06's, which may itself be too narrow."]}, "run_times": {"this_property": ["r²SCAN single point, 2 runs (50 atoms): 8 s (24 k-points) and 23 s (96 k-points) on 16 vCPUs (AMD EPYC).", "r²SCAN single point with band energies, 3 runs (50 atoms, 24 k-points): from 15 s (bands at 45 k-points) to 26 s (bands at 110 k-points) on 16 vCPUs (AMD EPYC), summing to 58 s.", "r²SCAN+SOC single point with band energies (50 atoms, 24 k-points, with a search for the band edges over many further k-points): 33 s on 16 vCPUs (AMD EPYC).", "Together these used 33 vCPU-minutes."]}}